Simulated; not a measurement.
{"formula": "CsTlUBr6", "space_group": "P-31c", "property": "Bader charges", "method": {"name": "r²SCAN+U (U = 1 eV on uranium), with Bader's analysis of the density", "program": "our DFT code", "known_error": "In our tests on over 100 crystals, our DFT code's and VASP's mean charges of an element differed by 0.01 e in the median, and by about 0.3 e at most, in perchlorates, where our DFT code's match a calculation with all the electrons."}, "notes": ["A Bader charge is not an oxidation state: in a salt it's usually smaller, and in an alloy it also counts how the atoms share the space.", "Our own script averages the atoms' charges, and gives any maximum of the density on a bond between two like atoms of a non-metal or metalloid to those atoms.", "The values leave out spin–orbit coupling.", "The remaining notes are on the crystal's structure and ground state.", "The ground state's moments on uranium are the spins alone, without the orbital moments that spin–orbit coupling brings. The real moments on uranium, and their order, may be quite different, or they may vanish.", "In our tests on UO₂, CeO₂ and CeF₃, the gap in r²SCAN+U was about 1 to 3 eV too narrow (against the measured gaps in Chen and Kaltsoyannis, J. Phys. Chem. C 126, 11426, 2022; Lukens et al., Chemical Science, 2023; and Itoh et al., Journal of Luminescence, 2009).", "With spin–orbit coupling a gap in r²SCAN+U is usually too narrow, so it needn't be nearer the real one than the gap without.", "r²SCAN+U can choose the wrong magnetic order, or give one to a crystal that really has none."], "caution": "The crystal's structure or ground state is in some doubt; see the notes after the results.", "values": {"mean_charges_e": {"Cs": 0.89, "Tl": 0.72, "U": 2.27, "Br": -0.65}, "mean_basin_volumes_Å3": {"Cs": 41.3, "Tl": 34.2, "U": 20.3, "Br": 43.2}}, "structure": {"cell": {"a": 8.172, "c": 14.383}, "sites": [["Cs", "2b", 0, 0, 0], ["Tl", "2c", "1/3", "2/3", 0.25], ["U", "2d", "2/3", "1/3", 0.25], ["Br", "12i", 0.0477, 0.3973, 0.6364]], "relaxed_in": "r²SCAN+U (U = 1 eV on uranium)", "starting_structure": "a calculated one from the Alexandria database"}, "ground_state": {"method": "r²SCAN+U", "program": "our DFT code", "energy_above_hull_meV_per_atom": 40, "magnetic_order": "ferromagnetic", "kind_of_order_is_decided_in_this_method": false}, "notes_on_the_results": {"notes": ["The basins leave out 15% of the cell, where the density is under 0.001 electrons per bohr³.", "The remaining notes are on the crystal's structure and ground state.", "The magnetic order is undecided, since the lowest states are too close to rank with confidence. The spins lie 8.2 Å or more apart and hardly couple, so they would be paramagnetic at all but the lowest temperatures."]}, "run_times": {"this_property": ["Our DFT code, r²SCAN+U single point with Bader charges (18 atoms, 75 k-points, spin-polarised): 27 s on 16 vCPUs (Intel Xeon)."]}}